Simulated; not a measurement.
{"series": "Loss of CO from Zn(CO)Z2 as a neutral molecule, in the gas", "what_changes": "the ligand Z, which stays", "about": "These values are gathered from the members' own records, and the series may have further members that aren't given here. A pair of members is compared in the methods that have both. The methods disagree on it if two put it in opposite orders, each by more than any stated margin, and it's otherwise too close to tell if one is within that margin. Signs are counted likewise. A percentage is null where the mean size is within the margin. Agreement between methods doesn't show that they're right.", "quantities": [{"quantity": "the reaction's enthalpy at 298 K, in kJ/mol", "methods_and_checks": ["Single points, in Gaussian bases, on PBE0-D3(BJ) structures, with shared vibrational and spin–orbit terms. CCSD(T) is in a triple-zeta basis, with MP2's correction to quadruple zeta. A member may never have been made. The check that follows covers only the members that are marked as within it. On 25 measured binding enthalpies of neutral ligands (mostly CO on transition metals, and amines and ethers on group 13), ωB97M-V is off by a mean of 13 kJ/mol (12%), and misses the marks that were set beforehand."], "members": [{"member": "ZnMe2(CO) (Z = Me)", "note": "In the lowest form found, CO is only loosely held, over 1.3 times the sum of the covalent radii from the centre.", "ωB97M-V": 2.8, "PBE0-D3(BJ)": 3.5, "r²SCAN-D4": 2.4, "ωB97M(2)": 2.8, "CCSD(T)": 3.1}, {"member": "ZnEt2(CO) (Z = Et)", "note": "In the lowest form found, CO is only loosely held, over 1.3 times the sum of the covalent radii from the centre.", "ωB97M-V": 6.2, "PBE0-D3(BJ)": 7.0, "r²SCAN-D4": 5.6, "ωB97M(2)": 5.5, "CCSD(T)": 6.1}, {"member": "ZnCl2(CO) (Z = Cl)", "ωB97M-V": 13.6, "PBE0-D3(BJ)": 16.9, "r²SCAN-D4": 17.9, "ωB97M(2)": 15.3, "CCSD(T)": 17.5}, {"member": "Zn(acac)2(CO) (Z = acac, acetylacetonato)", "note": "In the lowest form found, CO is only loosely held, over 1.3 times the sum of the covalent radii from the centre.", "ωB97M-V": 7.7, "PBE0-D3(BJ)": 7.4, "r²SCAN-D4": 6.9, "ωB97M(2)": 6.7, "CCSD(T)": 7.7}], "agreement": {"margin": 4.0, "all methods": {"on_each_member's_sign": {"agree": 3, "disagree": 0, "too_close_to_tell": 1}, "on_each_pair's_order": {"agree": 3, "disagree": 0, "too_close_to_tell": 3}}, "PBE0-D3(BJ) against ωB97M-V": {"on_each_member's_sign": {"agree": 3, "disagree": 0, "too_close_to_tell": 1}, "on_each_pair's_order": {"agree": 3, "disagree": 0, "too_close_to_tell": 3}, "mean_difference": 1.12, "mean_absolute_difference_as_percent_of_the_mean_size": 16.8, "mean_absolute_difference_in_changes_between_members_as_percent_of_their_mean_size": 32.2}, "r²SCAN-D4 against ωB97M-V": {"on_each_member's_sign": {"agree": 3, "disagree": 0, "too_close_to_tell": 1}, "on_each_pair's_order": {"agree": 4, "disagree": 0, "too_close_to_tell": 2}, "mean_difference": 0.625, "mean_absolute_difference_as_percent_of_the_mean_size": 20.1, "mean_absolute_difference_in_changes_between_members_as_percent_of_their_mean_size": 45.7}, "ωB97M(2) against ωB97M-V": {"on_each_member's_sign": {"agree": 3, "disagree": 0, "too_close_to_tell": 1}, "on_each_pair's_order": {"agree": 3, "disagree": 0, "too_close_to_tell": 3}, "mean_difference": 0.0, "mean_absolute_difference_as_percent_of_the_mean_size": 11.2, "mean_absolute_difference_in_changes_between_members_as_percent_of_their_mean_size": 26.0}, "CCSD(T) against ωB97M-V": {"on_each_member's_sign": {"agree": 3, "disagree": 0, "too_close_to_tell": 1}, "on_each_pair's_order": {"agree": 4, "disagree": 0, "too_close_to_tell": 2}, "mean_difference": 1.02, "mean_absolute_difference_as_percent_of_the_mean_size": 14.2, "mean_absolute_difference_in_changes_between_members_as_percent_of_their_mean_size": 36.3}}}]}